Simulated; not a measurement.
{"formula": "MoTe2O7", "space_group": "P2_1/c", "property": "electric field gradients and quadrupole couplings", "method": {"name": "r²SCAN", "program": "dft", "known_error": "In our tests on 74 crystals, 83 quadrupole couplings of various elements lay typically 10% from the measured ones, and within 25% four times in five, though small ones can be far off."}, "notes": ["The gradients are for atoms at rest. Vzz is the tensor's principal value of largest size. A coupling is the size of eQVzz/h, for the isotope's tabulated quadrupole moment Q (Stone, IAEA, INDC(NDS)-0833, 2021). A site's number counts its element's sites in the structure's order.", "Spin–orbit coupling is left out, which can move the gradients at and beside Te. In our tests it moved some heavy elements' by next to nothing, and Bi's in Bi₂Se₃ by over half.", "The remaining notes are on the crystal's structure and ground state.", "In a wide-gap oxide of Ti, V, Nb, Ta, Mo or W, the gap in r²SCAN is typically 0 to 15% below the measured edge of absorption, by our tests."], "structure": {"cell": {"a": 4.32, "b": 8.768, "c": 15.916, "beta": 95.76}, "sites": [["Mo", "4e", 0.1236, 0.1348, 0.0679], ["Te", "4e", 0.1597, 0.5379, 0.7747], ["Te", "4e", 0.3007, 0.7008, 0.1096], ["O", "4e", 0.0302, 0.6053, 0.55], ["O", "4e", 0.0333, 0.1742, 0.5635], ["O", "4e", 0.0604, 0.1016, 0.1845], ["O", "4e", 0.0939, 0.1461, 0.356], ["O", "4e", 0.4212, 0.6579, 0.6945], ["O", "4e", 0.4267, 0.5256, 0.1898], ["O", "4e", 0.4808, 0.6267, 0.4322]], "relaxed_in": "r²SCAN", "starting_structure": "a measured one from the Crystallography Open Database"}, "values": {"sites": {"Mo": {"Vzz_1e21_V_per_m2": 12.1, "asymmetry": 0.47, "isotope": "95Mo", "quadrupole_coupling_size_MHz": 6.41, "highest_NQR_line_MHz": 1.85}, "Te1": {"Vzz_1e21_V_per_m2": -45.6, "asymmetry": 0.25}, "Te2": {"Vzz_1e21_V_per_m2": -52.5, "asymmetry": 0.37}, "O1": {"Vzz_1e21_V_per_m2": -5.26, "asymmetry": 0.63, "Vzz_axis": "at 89° to its shortest bond (to Mo)", "isotope": "17O", "quadrupole_coupling_size_MHz": 3.26, "highest_NQR_line_MHz": 0.915}, "O2": {"Vzz_1e21_V_per_m2": 5.24, "asymmetry": 0.37, "Vzz_axis": "at 80° to its shortest bond (to Mo)", "isotope": "17O", "quadrupole_coupling_size_MHz": 3.25, "highest_NQR_line_MHz": 0.95}, "O3": {"Vzz_1e21_V_per_m2": 11.4, "asymmetry": 0.22, "Vzz_axis": "towards a neighbouring Te", "isotope": "17O", "quadrupole_coupling_size_MHz": 7.05, "highest_NQR_line_MHz": 2.1}, "O4": {"Vzz_1e21_V_per_m2": 11.1, "asymmetry": 0.64, "Vzz_axis": "at 18° to its shortest bond (to Te)", "isotope": "17O", "quadrupole_coupling_size_MHz": 6.9, "highest_NQR_line_MHz": 1.93}, "O5": {"Vzz_1e21_V_per_m2": 12.7, "asymmetry": 0.52, "Vzz_axis": "at 17° to its shortest bond (to Te)", "isotope": "17O", "quadrupole_coupling_size_MHz": 7.85, "highest_NQR_line_MHz": 2.25}, "O6": {"Vzz_1e21_V_per_m2": 11.5, "asymmetry": 0.47, "Vzz_axis": "at 18° to its shortest bond (to Te)", "isotope": "17O", "quadrupole_coupling_size_MHz": 7.11, "highest_NQR_line_MHz": 2.05}, "O7": {"Vzz_1e21_V_per_m2": -3.14, "asymmetry": 0.24, "Vzz_axis": "at 79° to its shortest bond (to Mo)", "isotope": "17O", "quadrupole_coupling_size_MHz": 1.94, "highest_NQR_line_MHz": 0.577}}}, "ground_state": {"method": "r²SCAN", "program": "dft", "energy_above_hull_meV_per_atom": 0, "magnetic_order": "none"}, "notes_on_the_results": {"notes": ["By Löwdin's projections, O3's p orbital along the axis of Vzz holds 1.46 electrons, and the two across it 1.76 each on average; O5's p orbital along the axis of Vzz holds 1.44 electrons, and the two across it 1.80 each on average; O6's p orbital along the axis of Vzz holds 1.46 electrons, and the two across it 1.79 each on average. These counts move charge from anions to cations, so they compare only between sites with like neighbours, and to about 0.03 electron. In our tests such counts followed large changes of a gradient, but not always those of about 10%."]}, "run_times": {"this_property": ["r²SCAN single point with electric field gradients (40 atoms, 72 k-points): 28 s on 16 vCPUs (AMD EPYC).", "r²SCAN single point (40 atoms, 72 k-points): 35 s on 16 vCPUs (AMD EPYC).", "Together these used 17 vCPU-minutes."]}}